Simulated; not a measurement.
{"formula": "Y2AgAuS4", "space_group": "P-6m2", "property": "relaxed structure and formation energy", "method": {"name": "r²SCAN+rVV10", "program": "dft", "known_error": "On compounds with a large volume per atom in our tests, it missed measured formation enthalpies by 0.06 eV per atom and volumes by 1.7% on average. Its competing phases and elements may have used any of our builds. Put on one zero, their energies agreed within 0.13 meV per atom in nine of ten, but about one magnetic run in fifty ended in another state."}, "notes": ["A learned potential took the relaxation's first steps, and DFT finished it. No distortion of lower symmetry was looked for, except any that an order of spins or orbitals brings, so the crystal may be unstable against one.", "The values with spin–orbit coupling rest on a further run, with no atom moved. All the others leave it out.", "The hull is built from a list of measured and predicted phases of these elements, in the same method. Most of those were relaxed by a learned potential and then loosely by DFT, which in a few left the potential's cell as it was.", "In our tests the cohesive energies of 22 transition metals missed by 0.4 eV per atom on average, and a compound carries its elements' errors in proportion.", "A label such as S1 counts that element's sites, in the structure's order.", "Our list of phases has no other structure of this formula, so none was compared.", "r²SCAN+rVV10 puts Cu's and Ag's filled d levels too high, so such a compound's gap is typically 0.6 to 1.1 eV too narrow, and can close.", "With spin–orbit coupling a gap in r²SCAN+rVV10 is usually too narrow, so it needn't be nearer the real one than the gap without."], "structure": {"cell": {"a": 4.046, "c": 14.884}, "sites": [["Ag", "1a", 0, 0, 0], ["Y", "2h", "1/3", "2/3", 0.2523], ["Au", "1f", "2/3", "1/3", 0.5], ["S", "2g", 0, 0, 0.157], ["S", "2i", "2/3", "1/3", 0.3469]], "relaxed_in": "r²SCAN+rVV10", "before_relaxation": {"source": "a calculated one from the Open Quantum Materials Database", "space_group": "P-6m2", "cell": {"a": 4.1, "c": 14.952}, "sites": [["Ag", "1a", 0, 0, 0], ["Y", "2h", "1/3", "2/3", 0.2521], ["Au", "1f", "2/3", "1/3", 0.5], ["S", "2g", 0, 0, 0.1578], ["S", "2i", "2/3", "1/3", 0.3457]]}}, "values": {"formation_energy_eV_per_atom": -1.475, "energy_above_hull_meV_per_atom": 85, "cohesive_energy_eV_per_atom": 4.97, "band_gap_eV": 2.11, "gap_is_direct": false, "least_direct_gap_eV": 2.3, "density_g_per_cm3": 4.81, "volume_Å3_per_atom": 26.38, "magnetic_order": "none", "formation_energy_with_spin_orbit_eV_per_atom": -1.468, "band_gap_with_spin_orbit_eV": 1.97, "least_direct_gap_with_spin_orbit_eV": 2.17, "dimensions_of_bonding": 3, "is_polar": false, "nearest_neighbours_Å": {"Au–S": 2.28, "Ag–S": 2.34, "Y–S": 2.73}, "neighbours": {"Ag": "2 S at 2.34 Å (180° apart)", "Y": "6 S at 2.73 Å [YS₆ octahedron, angles 84 to 96°]", "Au": "2 S at 2.28 Å (180° apart)", "S1": "1 Ag at 2.34 Å and 3 Y at 2.73 Å", "S2": "1 Au at 2.28 Å and 3 Y at 2.73 Å"}, "lowest_mixture_of_other_formulas": [{"formula": "Y2S3", "space_group": "Pnma", "share_of_atoms": 0.625, "formation_energy_eV_per_atom": -2.427, "structure_is_from": "the Materials Project"}, {"formula": "AgAuS", "space_group": "Cc", "share_of_atoms": 0.375, "formation_energy_eV_per_atom": -0.116, "structure_is_from": "our own calculations"}], "energy_above_that_mixture_meV_per_atom": 85}, "notes_on_the_results": {"notes": ["Through its 6 S, Y shares edges with 6 Y. That count leaves out Ag and Au.", "The formation energy is relative to fcc Ag, hcp Y (ferromagnetic in r²SCAN+rVV10, unlike the real metal; the moments lower that metal by about 40 meV per Y atom), fcc Au and orthorhombic S₈.", "The Y₂S₃ in the mixture lies 10 meV per atom below a measured form, which is in space group P2_1/m (COD 4030479).", "No moments survive from a start with parallel spins.", "The band gap is indirect, from Γ to M. The least direct gap lies at Γ."]}, "run_times": {"relaxation_and_ground_state": ["The learned potential PET-MAD, first guess at the structure, which DFT may not use (8 atoms): 15 s on 4 vCPUs (AMD EPYC).", "r²SCAN+rVV10 single point, 3 runs (8 atoms): from 8 s (50 k-points) to 16 s (72 k-points, spin-polarised) on 4 vCPUs (AMD EPYC), summing to 35 s.", "r²SCAN+rVV10 relaxation (8 atoms, 72 k-points, 5 steps): 12 s on 4 vCPUs (AMD EPYC).", "r²SCAN+rVV10 single point with band energies, 2 runs (8 atoms, 72 k-points): 9 s (bands at 8 k-points) and 17 s (bands at 47 k-points) on 4 vCPUs (AMD EPYC).", "r²SCAN+rVV10+SOC single point with band energies, 2 runs (8 atoms, 50 k-points): 9 s (bands at 8 k-points) and 10 s (with a search for the band edges over many further k-points) on 16 vCPUs (AMD EPYC).", "Together these used 11 vCPU-minutes."]}}